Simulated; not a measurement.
{"formula": "Rb2YBiSe4", "space_group": "P2/m", "property": "orbital make-up of the electronic states", "method": {"name": "r²SCAN+rVV10, with Löwdin's projections of the states", "program": "our DFT code", "known_error": "In our tests on 61 crystals, our DFT code and VASP agreed within 0.05 eV on a centre and 1 point on a share nine times in ten, but another choice of orbitals often changes a share by 10 to 60% of itself, and typically moves a centre by 0.1 eV, or by 0.3 for an early metal's d and 0.7 for a metal's p."}, "notes": ["Our DFT code projects the states on free atoms' orbitals, made orthogonal by Löwdin's method, and our own script averages over energy, so counts and shares are approximate.", "A shell's centre is the mean energy of the middle 80% of its filled states, over all its element's atoms, and its marks are the means around their 10% and 90% points. Its count includes its share of the bonds, so a formally empty shell has one too.", "Energies are from the valence-band top, and states are counted down to −17 eV. A shell may have gaps between its marks, so its centre is a mean and needn't be a level. Weight in a distant band can pull a mark far out, and the centre too.", "The shares of the highest filled and the lowest empty state are means over any states that are degenerate with them. Those within 0.3 eV can differ, since a flatter band nearby can outweigh that state.", "The rest of the states lies in shells that aren't named, such as most elements' outer s, or in no orbital, as between the atoms. Most metals' empty p shells aren't projected on, so their neighbours' counts and shares take in part of that weight.", "The d shell of Y is wide enough to take in part of the neighbours' states, so its weight in the filled states can be too high.", "These states are calculated without spin–orbit coupling, which would split Bi 6p, Rb 4p and Se 4p.", "The remaining notes are on the crystal's structure and ground state.", "Without spin–orbit coupling, the gap in r²SCAN+rVV10 of a compound of Pb, Bi or Po can be far wider than the real one, as it is in PbTe and Bi₂Te₃.", "With spin–orbit coupling a gap in r²SCAN+rVV10 is usually too narrow, so it needn't be nearer the real one than the gap without."], "structure": {"cell": {"a": 7.389, "b": 4.238, "c": 8.263, "beta": 107.09}, "sites": [["Rb", "1a", 0, 0, 0], ["Rb", "1e", 0.5, 0.5, 0], ["Y", "1f", 0, 0.5, 0.5], ["Bi", "1g", 0.5, 0, 0.5], ["Se", "2m", 0.227, 0, 0.6991], ["Se", "2n", 0.259, 0.5, 0.2973]], "relaxed_in": "r²SCAN+rVV10", "starting_structure": "a calculated one from the Alexandria database"}, "values": {"filled_shells": {"Rb 4p": {"electrons_per_atom": 6.0, "centre_eV": -10.59, "lower_mark_eV": -10.9, "upper_mark_eV": -10.4}, "Y 4d": {"electrons_per_atom": 1.7, "centre_eV": null, "lower_mark_eV": null, "upper_mark_eV": -0.9}, "Bi 6s": {"electrons_per_atom": 2.0, "centre_eV": -9.74, "lower_mark_eV": -12.9, "upper_mark_eV": -3.1}, "Bi 6p": {"electrons_per_atom": 2.2, "centre_eV": null, "lower_mark_eV": null, "upper_mark_eV": -2.0}, "Se 4p": {"electrons_per_atom": 4.9, "centre_eV": -1.53, "lower_mark_eV": -3.1, "upper_mark_eV": -0.5}}, "shares_within_0.3_eV_of_the_valence_band_top_percent": {"Se 4p": 82, "Bi 6s": 11, "Y 4d": 4, "Bi 6p": 1, "the rest": 2}, "shares_within_0.3_eV_of_the_conduction_band_bottom_percent": {"Bi 6p": 58, "Se 4p": 18, "Y 4d": 2, "the rest": 22}, "shares_of_the_highest_filled_state_percent": {"Se 4p": 86, "Bi 6s": 12, "the rest": 3}, "shares_of_the_lowest_empty_state_percent": {"Bi 6p": 60, "Se 4p": 16, "the rest": 24}}, "ground_state": {"method": "r²SCAN+rVV10", "program": "our DFT code", "energy_above_hull_meV_per_atom": 0, "magnetic_order": "none"}, "repeats": [{"of": "the analysis of the shells", "report": ["Where the record gives no value, any figure that this repeat has for it isn't a value either.", "Our own script projected VASP's r²SCAN+rVV10 states of our DFT code's structure on free atoms' orbitals, made orthogonal by Löwdin's method, so counts and shares are approximate.", "Filled states per atom, of the shells that this analysis covers, with their centre, and in brackets their mean energies around the 10% and the 90% mark: Rb 4p, 6.0 electrons at −10.59 eV (−10.95 to −10.42); Y 4d, 1.7 electrons at −2.64 eV (−11.07 to −0.87); Bi 6s, 2.0 electrons at −9.73 eV (−12.89 to −2.95); Bi 6p, 2.2 electrons at −3.43 eV (−9.85 to −1.99); Se 4p, 4.9 electrons at −1.53 eV (−3.12 to −0.51).", "Energies are from the valence-band top, and states are counted down to −17 eV. A shell may have gaps between its marks, and a little weight in a distant band can pull either one far out. The d shell of Y is wide enough to take in part of its neighbours' states, so its count can be too high.", "The highest energy at which Rb 4p holds most of the states is −10.20 eV, and the next band begins 0.20 eV above that."]}, {"of": "the analysis of the band edges", "report": ["Where the record gives no value, any figure that this repeat has for it isn't a value either.", "Our own script projected VASP's r²SCAN+rVV10 states of our DFT code's structure on free atoms' orbitals, made orthogonal by Löwdin's method, so counts and shares are approximate.", "States within 0.3 eV of the valence-band top: 82% Se 4p, 11% Bi 6s, 4% Y 4d and 1% Bi 6p. The highest filled state itself is 86% Se 4p, 12% Bi 6s and 3% in other orbitals. The d shell of Y is wide enough to take in part of its neighbours' states, so its share can be too high.", "States within 0.3 eV of the conduction-band bottom: 58% Bi 6p, 18% Se 4p, 2% Y 4d and 22% in other orbitals. The lowest empty state itself is 60% Bi 6p, 16% Se 4p and 24% in other orbitals.", "The analysis covers only Y 4d, Bi 6s, Bi 6p and Se 4p, so any other shell, such as the s of Rb and Y, counts among the other orbitals, however large its part."]}], "notes_on_the_results": {"notes": ["Part of Y 4d lies far down, among the s bands, which pull its lower mark down to −11.1 eV, and can pull its centre too, which comes out at −2.66 eV, so neither is given as a value.", "Part of Bi 6p lies far down, among the s bands, which pull its lower mark down to −10.0 eV, and can pull its centre too, which comes out at −3.47 eV, so neither is given as a value.", "The highest energy at which Rb 4p holds most of the states is −10.20 eV, and the next band begins 0.20 eV above that."]}, "run_times": {"this_property": ["Our DFT code, r²SCAN+rVV10 single point with density of states (8 atoms, 96 k-points, 728-point k-mesh for the density of states): 39 s on 16 vCPUs (Intel Xeon)."]}}